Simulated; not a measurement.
{"formula": "La5YCu6", "space_group": "Immm", "property": "optical response and colour of a metal", "method": {"name": "r²SCAN", "program": "dft", "known_error": "In our tests on 21 metals, its reflectance near 633 nm missed the measured one by 4 percentage points in the median, but by 19 to 28 in copper, TiN and AuAl₂, and in an earlier test by 38 in VN."}, "notes": ["The spectrum is that of independent particles, without local fields or spin–orbit coupling. The free electrons' damping isn't calculated, but taken as 0.1 eV. The transitions between bands are smeared by 0.1 eV, and their lifetimes, which would smooth peaks and dips, are left out.", "A reflectance is a flat surface's at normal incidence, and the colour is that of its mirror reflection in daylight. They and ε are means over polarisations. The film is free-standing and has that mean ε, and the sunlight is AM1.5G. The sphere is far smaller than the wavelength, and a value for a range is a mean over photon energy. The dip is the lowest clear local minimum from 390 to 750 nm, and its place is only rough.", "r²SCAN puts the filled d bands of Cu too high, so any transitions from them begin too low, in a true metal by some tenths of an eV. r²SCAN misplaces the f levels of La, so the transitions from or to them are unreliable.", "The lowest plasmon is taken as the first energy at which ε₁ rises through zero with an ε₂ under 2, or under 5 if that zero is sharp. The strongest peak of energy loss can lie far higher. Over 8 eV ε₁ often grazes zero, so the plasmon can be many eV wide, and another zero could have counted. Its energy hasn't been tested against measurement."], "structure": {"cell": {"a": 5.103, "b": 7.232, "c": 15.374}, "sites": [["La", "2a", 0, 0, 0], ["La", "4i", 0, 0, 0.3297], ["La", "4j", 0.5, 0, 0.1642], ["Y", "2d", 0.5, 0, 0.5], ["Cu", "4h", 0, 0.2207, 0.5], ["Cu", "8l", 0, 0.2655, 0.1597]], "relaxed_in": "r²SCAN", "starting_structure": "a calculated one from the Alexandria database"}, "values": {"unscreened_plasma_energy_of_free_electrons_eV": 4.28, "least_unscreened_plasma_energy_over_polarisations_eV": 4.15, "polarisation_of_plasmon_and_onset": "none, as they are those of the mean ε", "lowest_plasmon_eV": 11.55, "interband_onset_eV": null, "reflectance_percent": {"450 nm": 52, "550 nm": 46, "633 nm": 50, "650 nm": 51}, "permittivity_at_633_nm": {"ε1": -2.1, "ε2": 13}, "dip_in_reflectance": {"wavelength_nm": 560, "reflectance_percent": 46}, "interband_ε2": {"0.5 eV": 53, "0.75 eV": 33, "1 eV": 24, "1.25 eV": 17, "1.5 eV": 14, "2 eV": 13, "3 eV": 9.3, "5 eV": 8.1}, "plasmonic_quality_−ε1/ε2_at_633_nm": 0.16, "colour_CIELAB": {"L*": 75, "a*": 1, "b*": -4, "C*": 4}, "sunlight_absorbed_by_an_opaque_piece_percent": 41, "daylight_through_a_10_nm_film_percent": 31, "width_of_hyperbolic_range_eV": 0.0, "absorption_of_a_small_sphere_in_water_um2_per_um3": {"400 to 700 nm": 22, "700 to 1350 nm": 7.7}, "mean_interband_ε2_from_800_to_2500_nm": 26}, "ground_state": {"method": "r²SCAN", "program": "dft", "energy_above_hull_meV_per_atom": 50, "magnetic_order": "none"}, "notes_on_the_results": {"notes": ["The free electrons' plasma energy is 4.28 eV (4.4 along a, 4.2 along b and 4.3 along c). The mean ε₁ first rises through zero at 2.16 eV, but with an ε₂ of 13 that is too damped to count as a plasmon. The lowest zero that is sharp, or has little loss, is the plasmon at 11.55 eV.", "Up to 8 eV, the mean ε₂ of the transitions between bands has a local peak of 17 at 2.4 eV. It is already over 1 at 0.3 eV, the lowest energy that is looked at, so no onset is given. A clear window, in which it stays under 1 just above the plasmon, is looked for only where the plasmon lies under 5 eV.", "The absorption of a small sphere of it in water has no strong, clear peak between 0.5 and 5 eV, but rises to 65 μm² per μm³ by 5 eV. The sphere's plasmon needs ε₁ near −3.5 and a small ε₂.", "From 3.96 eV to 4.09 eV, ε₁ is negative for one polarisation and positive for another, and that is the widest of several such stretches. But to count as hyperbolic it has to be larger in size than ε₂ in both, and no such range is 0.05 eV wide. Within that stretch it comes nearest at 4.01 eV, where ε is −0.24 + 7.4i along a, −0.21 + 7.9i along b and 0.27 + 7.5i along c."]}, "run_times": {"this_property": ["r²SCAN single point with independent-particle optics (12 atoms, 192 k-points, 96-point k-mesh for the optics, 237 bands, k·p interpolation between the k-points): 3.6 min on 4 vCPUs (AMD EPYC)."]}}